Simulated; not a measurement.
{"formula": "Ag2InGaTe4", "space_group": "I-4", "property": "doping limits", "method": {"name": "r²SCAN+rVV10 supercells of the charged native defects, at one k-point, corrected for their size, and set against HSE06's band edges", "program": "VASP 6.6.1, with our DFT code for the band edges and the permittivity, and pydefect 0.10.1 for the correction", "known_error": "Where two crystals' limits differed by 0.75 eV or more, the one with the lower value had reached the higher measured carrier density in 26 of 26 p-type pairs, mostly against three oxides, and 36 of 47 n-type ones, and in wide gaps the limits can be too hopeful by 0.7 eV or more."}, "notes": ["The limits are from vacancies of Ag, In, Ga and Te; interstitial Ag, In, Ga and Te; the antisites Te on Ag, Te on Ga, Te on In, Ag on Te, Ga on Te, Ga on Ag, In on Te, In on Ag, Ag on Ga, Ag on In, Ga on In and In on Ga. Net charges are in brackets, with any spin. With its electrons paired, each is taken at its usual charges, or, if it has none, at growing charges of both signs, up to one that is too great for it, and beyond 4 only as far as its ions' full charges lead. Unpaired electrons are tried where one of those states has a level for them. A listed state needn't be the defect's stable one anywhere in the gap, and at a high charge may include carriers that the host traps beside it. The supercell has 48 atoms, and its images lie 11.9 Å apart. There, at one mean-value k-point, away from Γ, VASP relaxed 94 defect structures with PBEsol, and then, with r²SCAN+rVV10, each defect's best at each charge that it held. A relaxation stops, often at its first step in the second functional, once it is predicted to gain under 4 meV more in the first or 8 meV in the second, and that gain is counted. One that runs out of steps may have up to 50 meV left. The size correction (after Kumagai and Oba) uses a static permittivity of 11.9 to 12.5 by axis.", "A limit is the Fermi level at which the first of these native defects costs nothing, and says nothing of whether a dopant dissolves or is shallow.", "The remaining notes are on the crystal's structure and ground state.", "r²SCAN+rVV10 puts Cu's and Ag's filled d levels too high, so such a compound's gap is typically 0.6 to 1.1 eV too narrow, and can close.", "With spin–orbit coupling a gap in r²SCAN+rVV10 is usually too narrow, so it needn't be nearer the real one than the gap without."], "caution": "Some of these results are doubtful; see the notes after them.", "values": {"host_band_gap_eV": 1.13, "p_type_limit_above_valence_band_eV": -0.13, "n_type_limit_below_conduction_band_eV": 0.38, "growth_for_these_limits": "the best for each doping"}, "structure": {"cell": {"a": 6.398, "c": 12.418}, "sites": [["Ag", "2a", 0, 0, 0], ["Ag", "2c", 0, 0.5, 0.25], ["In", "2b", 0, 0, 0.5], ["Ga", "2d", 0, 0.5, 0.75], ["Te", "8g", 0.2373, 0.2573, 0.8697]], "relaxed_in": "r²SCAN+rVV10", "starting_structure": "a calculated one from the Materials Project"}, "ground_state": {"method": "r²SCAN+rVV10", "program": "our DFT code", "energy_above_hull_meV_per_atom": 2, "magnetic_order": "none"}, "notes_on_the_results": {"notes": ["Aligned by the mean electrostatic potential, HSE06's valence-band top lies 0.27 eV below r²SCAN+rVV10's, and its conduction-band bottom 0.20 eV above r²SCAN+rVV10's, whose gap is 0.67 eV with the supercell's settings. These values leave out spin–orbit coupling, which narrows the ground state's gap by 0.19 eV. The chemical potentials are bounded by the crystal's competing phases, calculated in our DFT code with r²SCAN+rVV10 at 0 K. Any lower form of its own formula is ignored. These energies put the crystal 2 meV per atom above its competing phases of other formulas, which is within the functional's error, so it is taken as level with them, which narrows the chemical potentials' range or fixes them.", "p-type limit: −0.13 eV, counted from the valence-band top into the gap, and so inside the band. Only with the Fermi level there would In on Ag (2+) cost nothing. By HSE06's edges that is too near the edge to tell whether p-type doping is hindered. This is with chemical potentials, counted from the elements at 0 K, of −0.12 eV for Ag, −1.18 eV for In, −1.08 eV for Ga and 0.00 eV for Te, in equilibrium with elemental Te, solid AgGaTe₂ from the Materials Project, solid AgInTe₂ from the Materials Project and solid Ag₂Te from the Materials Project.", "In that growth, with the Fermi level at the valence-band top, the formation energies, in the order in which the donors would pin it, are 0.26 eV for In on Ag (2+), 0.41 eV for Ga on Ag (2+), 0.35 eV for interstitial Ag (+), 1.53 eV for Te on Ag (2+, spin 1/2), 2.48 eV for Te on Ag (3+), 2.50 eV for interstitial In (3+), 2.57 eV for interstitial Ga (3+), 2.04 eV for the Te vacancy (2+), 3.11 eV for In on Te (3+), 1.04 eV for Te on In (+), 2.13 eV for interstitial Ga (2+, spin 1/2), 2.20 eV for interstitial In (2+, spin 1/2), 1.13 eV for Te on Ga (+), 1.16 eV for Te on Ag (+), 3.54 eV for Ga on Te (3+), 1.20 eV for In on Ag (+, spin 1/2), 1.20 eV for Ga on Ag (+, spin 1/2), 3.04 eV for In on Te (2+, spin 1/2), 3.36 eV for Ga on Te (2+, spin 1/2), 1.84 eV for interstitial Ga (+), 2.05 eV for Ag on Te (+), 2.13 eV for interstitial In (+), 2.62 eV for In on Te (+), 2.75 eV for the Te vacancy (+, spin 1/2) and 2.89 eV for Ga on Te (+). Where a defect costs more at a greater charge, by these energies it never takes that charge with the Fermi level in the gap. In on Ag (2+) has 4 Te at 2.81 Å, where Ag had 4 Te at 2.76 Å.", "n-type limit: 0.38 eV, counted from the conduction-band bottom into the gap. With the Fermi level there, the Ag vacancy (−) costs nothing. This is with chemical potentials, counted from the elements at 0 K, of 0.00 eV for Ag, −0.81 eV for In, −0.72 eV for Ga and −0.24 eV for Te, in equilibrium with elemental Ag, solid AgGaTe₂ from the Materials Project, solid AgInTe₂ from the Materials Project and solid Ag₂Te from the Materials Project.", "In that growth, with the Fermi level at the conduction-band bottom, the formation energies, in the order in which the acceptors would pin it, are −0.38 eV for the Ag vacancy (−), −0.19 eV for Ag on In (2−), −0.06 eV for Ag on Ga (2−), 0.29 eV for the In vacancy (3−), 0.36 eV for the Ga vacancy (3−), 0.80 eV for the In vacancy (2−, spin 1/2), 0.80 eV for the Ga vacancy (2−, spin 1/2), 0.48 eV for Ag on In (−, spin 1/2), 0.58 eV for Ag on Ga (−, spin 1/2), 1.71 eV for the Te vacancy (2−), 3.34 eV for Ga on Te (3−), 2.41 eV for Ga on Te (2−, spin 1/2), 2.88 eV for In on Te (2−, spin 1/2), 1.82 eV for Ag on Te (−), 1.86 eV for the Te vacancy (−, spin 1/2), 2.21 eV for Ga on Te (−) and 2.29 eV for In on Te (−). Where a defect costs more at a greater charge, by these energies it never takes that charge with the Fermi level in the gap. For interstitial Te (2−) there is only a rough estimate from PBEsol, by which it would pin the Fermi level later. Around the Ag vacancy (−), its 4 nearest Te (at first 2.76 Å away) move about 0.25 Å inwards.", "Te on Ga (3+), Te on Ga (2+), Te on In (3+), Te on In (2+), Ag on Te (3+), Ag on Te (2+), Ga on Te (5+), Ga on Te (4+), In on Te (5+) and In on Te (4+) are left out, since each doesn't hold that charge here, and takes electrons from the valence band or from distant atoms. Ag on Te (3−), Ag on Te (2−), Ga on In (2−), Ga on In (−), In on Te (3−), In on Ga (2−) and In on Ga (−) are left out, since each doesn't hold that charge here, and gives electrons to the conduction band or to distant atoms. Whether a defect holds a charge was tested only in PBEsol or r²SCAN, so a state that is left out might be held with the Fermi level between r²SCAN's band edge and HSE06's. The p-type limit lies beyond r²SCAN's own band edge, so such a state could pin the Fermi level sooner. A hole or an electron in a wide orbital that is made of a band's own states is taken to move with that band's edge from r²SCAN to HSE06. The formation energies above include that change, which is 0.54 eV for interstitial Ga (3+), 0.27 eV for interstitial Ga (2+, spin 1/2), 0.54 eV for interstitial In (3+), 0.27 eV for interstitial In (2+, spin 1/2), 0.54 eV for Te on Ag (3+), 0.27 eV for Ga on Te (2+, spin 1/2), 0.27 eV for In on Te (2+, spin 1/2), 0.27 eV for the Ga vacancy (2−, spin 1/2), 0.27 eV for the In vacancy (2−, spin 1/2), 0.27 eV for Ag on Ga (−, spin 1/2), 0.27 eV for Ag on In (−, spin 1/2), 0.39 eV for Ga on Te (3−) and 0.20 eV for In on Te (2−, spin 1/2)."]}, "run_times": {"this_property": ["Our DFT code, r²SCAN single point, 2 runs (8 atoms): 10 s (36 k-points) and 18 s (144 k-points) on 4 vCPUs (AMD EPYC).", "Our DFT code, r²SCAN single point with band energies, 3 runs (8 atoms): from 9 s (75 k-points, bands at 4 k-points) to 27 s (5×5×5 k-mesh, bands at 80 k-points) on 4 vCPUs (AMD EPYC), summing to 49 s.", "Our DFT code, HSE06 single point, 2 runs (8 atoms, 75 k-points): 35 to 38 s each on 16 vCPUs (AMD EPYC).", "Our DFT code, r²SCAN DFPT Γ-point phonons, permittivity and Born charges with their ground state (8 atoms, 144 k-points, further k-points of its own for the field's response): 1.9 min on 16 vCPUs (AMD EPYC).", "pydefect, finite-size charge corrections, 140 runs: 2 to 3 s each on 4 vCPUs (AMD EPYC), summing to 5.1 min.", "Its runs, timed or not, include those on the perfect crystal, and any on an element, but not those behind its hull of competing phases."]}}